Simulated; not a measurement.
{"formula": "Au5Ge2Sb2", "space_group": "C2/m", "property": "relaxed structure and formation energy", "method": {"name": "r²SCAN", "program": "dft", "known_error": "On compounds other than oxides and halides in our tests, it missed measured formation enthalpies by 0.06 eV per atom and volumes by 1.6% on average. Its competing phases and elements may have used any of our builds. Put on one zero, their energies agreed within 0.13 meV per atom in nine of ten, but about one magnetic run in fifty ended in another state."}, "notes": ["The values with spin–orbit coupling rest on a further run, with no atom moved. All the others leave it out.", "The hull is built from a list of measured and predicted phases of these elements, in the same method. Most of those were relaxed by a learned potential and then loosely by DFT, which in a few left the potential's cell as it was.", "In our tests the cohesive energies of 22 transition metals missed by 0.4 eV per atom on average, and a compound carries its elements' errors in proportion.", "The states at the Fermi level are averaged over about 0.1 eV.", "A label such as Au1 counts that element's sites, in the structure's order.", "The formation energy is relative to fcc Au, diamond Ge and rhombohedral Sb.", "Our list of phases has no other structure of this formula, so none was compared."], "values": {"formation_energy_eV_per_atom": 0.071, "energy_above_hull_meV_per_atom": 101, "cohesive_energy_eV_per_atom": 3.26, "band_gap_eV": 0.0, "states_at_fermi_level_per_eV_per_atom": 0.39, "unenhanced_sommerfeld_coefficient_mJ_per_K2_per_mol_of_atoms": 0.93, "density_g_per_cm3": 11.29, "volume_Å3_per_atom": 22.45, "magnetic_order": "none", "formation_energy_with_spin_orbit_eV_per_atom": 0.066, "band_gap_with_spin_orbit_eV": 0.0, "states_at_fermi_level_with_spin_orbit_per_eV_per_atom": 0.41, "dimensions_of_bonding": 3, "is_polar": false, "nearest_neighbours_Å": {"Au–Ge": 2.58, "Au–Sb": 2.71}, "neighbours": {"Au1": "2 Ge at 2.78 Å, 4 Au at 2.81 Å and 4 Sb at 3.47 Å", "Au2": "1 Ge at 2.58 Å, 3 Sb (2 at 2.71 and 1 at 3.01 Å) and 2 Au at 2.89 Å", "Au3": "3 Ge (1 at 2.58 and 2 at 2.60 Å), 3 Au (2 at 2.81 and 1 at 3.21 Å) and 2 Sb at 2.83 and 3.26 Å", "Ge": "5 Au (2 at 2.58, 2 at 2.60 and 1 at 2.78 Å)", "Sb": "7 Au at 2.71 to 3.47 Å and 1 Sb at 2.91 Å"}, "shortest_distances_of_other_pairs_Å": {"Ge–Ge": 3.2, "Ge–Sb": 3.86}, "lowest_mixture_of_other_formulas": [{"formula": "AuGeSb", "space_group": "C2", "share_of_atoms": 0.667, "formation_energy_eV_per_atom": -0.046, "structure_is_by_analogy": true}, {"formula": "Au", "share_of_atoms": 0.333}], "energy_above_that_mixture_meV_per_atom": 101}, "structure": {"cell": {"a": 12.719, "b": 4.612, "c": 7.132, "beta": 105.06}, "sites": [["Au", "2a", 0, 0, 0], ["Au", "4i", 0.1812, 0, 0.4979], ["Au", "4i", 0.3863, 0, 0.0584], ["Ge", "4i", 0.1852, 0, 0.8618], ["Sb", "4i", 0.4259, 0, 0.6245]], "relaxed_in": "r²SCAN", "before_relaxation": {"source": "a calculated one from the Alexandria database", "space_group": "C2/m", "cell": {"a": 13.044, "b": 4.685, "c": 7.048, "beta": 106.19}, "sites": [["Au", "2a", 0, 0, 0], ["Au", "4i", 0.1813, 0, 0.4885], ["Au", "4i", 0.3844, 0, 0.0444], ["Ge", "4i", 0.1815, 0, 0.859], ["Sb", "4i", 0.4264, 0, 0.6296]]}}, "notes_on_the_results": {"notes": ["DFT reaches this structure both by itself and after a learned potential has taken the relaxation's first steps. No distortion of lower symmetry was looked for, except any that an order of spins or orbitals brings, so the crystal may be unstable against one.", "No lower state came from starting with parallel or opposed spins."]}, "run_times": {"relaxation_and_ground_state": ["The learned potential PET-MAD, first guess at the structure, which DFT may not use (9 atoms): 12 s on 4 vCPUs (AMD EPYC).", "r²SCAN single point, 4 runs (9 atoms): from 13 s (192 k-points, light settings) to 17 s (50 k-points, spin-polarised) on 4 vCPUs (AMD EPYC), summing to 59 s.", "r²SCAN single point, 9 runs: from 6 s (9 atoms, 192 k-points, spin-polarised, light settings) to 18 s (18 atoms, 100 k-points, spin-polarised, light settings) on 16 vCPUs (AMD EPYC), summing to 1.9 min.", "r²SCAN relaxation, 3 runs (9 atoms): from 18 s (192 k-points, 7 steps) to 30 s (512 k-points, 6 steps) on 16 vCPUs (AMD EPYC), summing to 68 s.", "r²SCAN single point with band energies (9 atoms, 225 k-points, bands at 314 k-points): 18 s on 16 vCPUs (AMD EPYC).", "r²SCAN single point with density of states (9 atoms, 100 k-points, 800-point k-mesh for the density of states): 16 s on 16 vCPUs (AMD EPYC).", "r²SCAN+SOC single point with density of states (9 atoms, 100 k-points, 800-point k-mesh for the density of states): 38 s on 16 vCPUs (AMD EPYC).", "Together these used 73 vCPU-minutes."]}}